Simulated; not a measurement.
{"formula": "CdInPSe", "space_group": "R3m", "property": "lattice thermal conductivity", "of": {"temperature_K": 300}, "method": {"name": "the phonons' Boltzmann equation with three-phonon, four-phonon and isotope scattering, and wave-like tunnelling between branches, on forces from r²SCAN+rVV10", "program": "The DFT code, phono3py 4.13 and FourPhonon 1.3, with our own scripts for the force constants", "known_error": "In our test of r²SCAN near 300 K on 44 crystals that are bonded in three dimensions, it lay typically 13% above single crystals' measured values and 50% above polycrystals', and one in ten was off by a factor of 2."}, "notes": ["The crystal is taken as perfectly ordered, and any mixing of its elements on one kind of site, as in a solid solution, would usually lower the conductivity, and greatly if their masses differ widely.", "The conductivity is a mean over directions, for the perfect lattice as it is at 0 K, whether or not that survives to this temperature.", "The force constants were fitted to the forces in 150 randomly displaced supercells, with Born charges found by perturbation theory with r²SCAN.", "The strongest bonds set the cubic forces' share, which says little of a loosely held atom.", "The carriers' medians are weighted by the heat that each mode carries, and that of the free path needn't be the product of the other two. These medians follow whichever modes still carry the heat, so more scattering can raise them.", "Branches are counted from the lowest at each wavevector.", "The phonons' mesh has 3,249 wavevectors, and a listed mode's share of the heat is that of all its equivalent wavevectors together. The modes nearest Γ also stand for the longer waves that the mesh misses, so their shares, and those of the lowest frequencies, depend on the mesh. The four-phonon rates are sampled at random, so the lifetime and share of a mode that is scattered mostly that way can be far off.", "Tunnelling between branches is in the conductivity, and is left out of the shares of the heat and of the medians.", "The grains' walls are taken to scatter every phonon. The values by axis within one grain have the bulk crystal's tunnelling.", "Wavevectors q are in the reciprocal axes of the conventional cell."], "caution": "The crystal's structure or ground state is in some doubt; see the notes after the results.", "values": {"conductivity_W_per_m_K": 9.7, "conductivity_by_axis_W_per_m_K": {"a": 10, "b": 10, "c": 8.7}, "isotopically_pure_conductivity_W_per_m_K": 9.8, "conductivity_in_100_nm_grains_W_per_m_K": 4.4, "conductivity_by_axis_within_one_100_nm_grain_W_per_m_K": {"a": 5.0, "b": 5.0, "c": 3.4}, "frequency_below_which_heat_is_carried_in_100_nm_grains_cm-1": {"50%": 55, "90%": 101}, "percent_of_heat_by_the_lowest_three_branches_in_100_nm_grains": 53, "lattice_thermal_diffusivity_mm2_per_s": 6.7, "isochoric_heat_capacity_MJ_per_m3_K": 1.44, "heat_carriers": {"median_free_path_nm": 130, "median_speed_km_per_s": 2.0, "median_lifetime_ps": 66, "percent_of_heat_capacity_that_carries_half_the_heat": 0.99}, "frequency_below_which_heat_is_carried_cm-1": {"50%": 33, "90%": 80}, "percent_of_heat_by_frequency_cm-1": {"0 to 10": 4, "10 to 20": 17, "20 to 30": 22, "30 to 40": 14, "40 to 50": 10, "50 to 60": 9, "60 to 70": 8, "70 to 80": 7, "80 to 90": 3, "90 to 100": 2, "over 100": 5}, "percent_of_heat_by_branch": {"1": 22, "2": 28, "3": 20, "4": 13, "5": 14, "6": 2, "7 to 12": 1}, "modes_that_carry_the_most_heat": [{"branch": 2, "at": "q = (1/19, 0, 0)", "equivalent_wavevectors": 6, "frequency_cm-1": 11, "speed_km_per_s": 2.2, "lifetime_ps": 750, "percent_of_heat": 4.5}, {"branch": 3, "at": "q = (1/19, 0, 0)", "equivalent_wavevectors": 6, "frequency_cm-1": 21, "speed_km_per_s": 4.2, "lifetime_ps": 200, "percent_of_heat": 4.3}, {"branch": 3, "at": "q = (1/19, 0, 1/3)", "equivalent_wavevectors": 6, "frequency_cm-1": 29, "speed_km_per_s": 4.0, "lifetime_ps": 140, "percent_of_heat": 2.6}, {"branch": 1, "at": "q = (1/19, 0, 1/3)", "equivalent_wavevectors": 6, "frequency_cm-1": 16, "speed_km_per_s": 2.2, "lifetime_ps": 440, "percent_of_heat": 2.5}, {"branch": 1, "at": "q = (1/19, 0, 0)", "equivalent_wavevectors": 6, "frequency_cm-1": 9, "speed_km_per_s": 2.3, "lifetime_ps": 360, "percent_of_heat": 2.5}, {"branch": 2, "at": "q = (0, 1/19, 1/3)", "equivalent_wavevectors": 6, "frequency_cm-1": 18, "speed_km_per_s": 2.5, "lifetime_ps": 290, "percent_of_heat": 2.2}, {"branch": 2, "at": "q = (1/19, 0, 1/3)", "equivalent_wavevectors": 6, "frequency_cm-1": 16, "speed_km_per_s": 2.1, "lifetime_ps": 390, "percent_of_heat": 2.2}, {"branch": 3, "at": "q = (0, 1/19, 1/3)", "equivalent_wavevectors": 6, "frequency_cm-1": 31, "speed_km_per_s": 4.0, "lifetime_ps": 100, "percent_of_heat": 2.1}], "heat_capacity_weighted_anharmonic_linewidth_percent_of_frequency": 1.5, "cubic_forces_at_classical_thermal_displacements_percent_of_harmonic": 20, "four_phonon_percent_of_heat_carrying_phonons_scattering": 23, "tunnelling_percent_of_conductivity": 1}, "structure": {"cell": {"a": 4.211, "c": 20.953}, "sites": [["Cd", "3a", 0, 0, 0], ["In", "3a", 0, 0, 0.4903], ["P", "3a", 0, 0, 0.1207], ["Se", "3a", 0, 0, 0.6165]], "relaxed_in": "r²SCAN+rVV10", "starting_structure": "a calculated one, made by putting other elements into a structure from the Materials Project or the Crystallography Open Database and relaxing it with the learned potential PET-OMat"}, "ground_state": {"method": "r²SCAN+rVV10", "program": "dft", "energy_above_hull_meV_per_atom": 18, "magnetic_order": "none"}, "notes_on_the_results": {"notes": ["The conductivity would be 33% higher without four-phonon scattering, and 1% lower in the relaxation-time approximation.", "Our own correction for the longest sound waves, which phono3py's mesh samples poorly, gives 11% of the conductivity.", "By the fitted force constants, the lowest optical mode at Γ is 41 cm⁻¹, moving the atoms mostly perpendicular to c, with 46% of its kinetic energy on In, 30% on Cd, 14% on Se and 11% on P; and the lowest mode of the waves that double the cell, at q = (0, 0, 3/2), is 32 cm⁻¹, moving the atoms mostly perpendicular to c, with 62% of its kinetic energy on Cd and 34% on Se. Under 40 cm⁻¹ the fit can be off by tens of cm⁻¹, and can hide a weak instability.", "A separate calculation of its harmonic spectrum, by frozen waves, found no imaginary mode at its own wavevectors.", "The remaining notes are on the crystal's structure and ground state.", "At its size, the gap in r²SCAN+rVV10 is typically 20 to 40% too narrow, by our tests, and can be under half the real one."]}, "run_times": {"this_property": ["Drawing of randomly displaced supercells: 1 s on 4 vCPUs (Intel Xeon).", "r²SCAN+rVV10 single point, 70 runs: from 7 s (20 atoms, 18 k-points) to 32 s (32 atoms, 24 k-points) on 16 vCPUs (AMD EPYC), summing to 16 min.", "r²SCAN+rVV10 single point, 84 runs: from 11 s (16 atoms, 2×2×2 k-mesh) to 70 s (24 atoms, 12 k-points) on 4 vCPUs, summing to 35 min.", "r²SCAN DFPT permittivity and Born charges with their ground state (4 atoms, 242 k-points, 1,323-point k-mesh for the density and further k-points of its own for the field's response): 1.7 min on 4 vCPUs (AMD EPYC).", "phono3py and FourPhonon, phonon Boltzmann transport with three-phonon scattering and randomly sampled four-phonon processes, after a fit of force constants to given forces (4 atoms, 3,249 three-phonon q-points): 1.9 min on 16 vCPUs (Intel Xeon).", "Together these used 7.1 vCPU-hours."]}}